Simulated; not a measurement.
{"formula": "Y3NpS4", "space_group": "R-3m", "property": "magnetic ground state among collinear orders", "method": {"name": "r²SCAN", "program": "dft", "known_error": "On compounds of Ce, Yb and the actinides in our tests, it told rightly whether a magnet has a net moment or is an antiferromagnet in 29 of 41, and gave moments to 30 of 43 that have no magnetic order."}, "notes": ["The moments are spins alone, and a site's is that within a sphere whose radius is about 0.4 of its atom's shortest bond.", "The values with spin–orbit coupling rest on a further run, with no atom moved and the spins started along c. All the others leave it out. A small change in an actinide's spin doesn't show that the coupling matters little.", "The polarisation is averaged over about 0.1 eV.", "A partly filled 5f shell has several states in r²SCAN, and a calculation can end in one that is up to 0.1 eV per atom above the lowest, with another gap and another ranking of the magnetic orders. In our tests, r²SCAN's volumes for metals with moments on uranium, plutonium or americium ran from 6% too small to 15% too large.", "The moments on neptunium are the spins alone, without the orbital moment, which opposes the spin and is usually as large or larger. The real moments on neptunium, and their order, may be quite different, and in many such metals they vanish.", "DFT can miss strong correlation in the 5f bands of neptunium, so the real states at the Fermi level may be quite different.", "r²SCAN can give a metal moments that are too large, or that the real one lacks, and can choose the wrong order."], "caution": "Some of these results are doubtful; see the notes after them.", "structure": {"cell": {"a": 3.916, "c": 38.75}, "sites": [["Y", "3a", 0, 0, 0], ["Y", "6c", 0, 0, 0.2501], ["Np", "3b", 0, 0, 0.5], ["S", "6c", 0, 0, 0.123], ["S", "6c", 0, 0, 0.3745]], "relaxed_in": "r²SCAN", "starting_structure": "a calculated one from the Alexandria database"}, "values": {"magnetic_order": "ferromagnetic", "kind_of_order_is_decided_in_this_method": true, "net_moment_μB_per_formula_unit": 4.33, "magnetisation_T": 0.29, "site_moments_μB": {"Np": 3.74}, "spin_polarisation_at_fermi_level_percent": 9, "with_spin_orbit": {"sizes_of_spin_moments_μB": {"Np": 3.52}, "net_spin_moment_μB_per_formula_unit": 3.99}, "without_it_on_the_same_k_points": {"sizes_of_spin_moments_μB": {"Np": 3.7}, "net_spin_moment_μB_per_formula_unit": 4.14}, "list_of_orders": [{"order": "parallel spins", "energy_meV_per_magnetic_atom": 0}, {"order": "spins opposed in none of the Np–Np pairs at 3.92 Å, none at 6.78 Å and half at 13.11 Å", "energy_meV_per_magnetic_atom": 6.0}, {"order": "spins opposed in none of the Np–Np pairs at 3.92 Å, none at 6.78 Å and all at 13.11 Å", "energy_meV_per_magnetic_atom": 20}, {"order": "spins opposed in 2/3 of the Np–Np pairs at 3.92 Å, 2/3 at 6.78 Å and 2/3 at 13.11 Å", "energy_meV_per_magnetic_atom": 22}]}, "ground_state": {"method": "r²SCAN", "program": "dft", "energy_above_hull_meV_per_atom": 0}, "notes_on_the_results": {"notes": ["By their coarse meshes of k-points, the list's energies can be several meV off.", "This is the lowest state found from ten collinear starts. The list's distances and energies, per Np, are from rougher runs with fewer k-points, on the structure relaxed from parallel spins. With the two compared states relaxed and with the full k-points, the best other state of short period (spins opposed in none of the pairs at 3.92 Å, none at 6.78 Å and all at 13.11 Å) lies 7.6 meV per Np higher. An order that turns over less often, as with two layers up and two down, or unevenly, as with one spin in four, lies closer to parallel spins, at +6.4 meV per Np with the full k-points, but isn't counted as the best other state. The list leaves out further states, from +27 up."]}}